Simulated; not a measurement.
{"formula": "Sr2Au4Al3Sn", "space_group": "P-4m2", "property": "Mössbauer parameters", "of": {"nucleus": "197Au"}, "method": {"name": "r²SCAN", "program": "dft", "known_error": "Those of linear gold(I) were 11 to 38% too small, and those of square-planar gold(III) up to 1.9 mm/s off, most of all where the measured one is near zero."}, "notes": ["Spin–orbit coupling is left out, which can move the gradients at and beside Au and Sn. In our tests it moved some heavy elements' by next to nothing, and Bi's in Bi₂Se₃ by over half.", "The line was fitted to shifts from −1.47 to +2.45 mm/s, so one outside that range may be further off."], "caution": "Some of these results are doubtful; see the notes after them.", "values": {"sites": {"Au1": {"isomer_shift_mm_per_s": null, "quadrupole_splitting_mm_per_s": 0.62, "Vzz_1e21_V_per_m2": 5.83, "asymmetry": 0, "Vzz_axis": "along c"}, "Au2": {"isomer_shift_mm_per_s": null, "quadrupole_splitting_mm_per_s": 0.84, "Vzz_1e21_V_per_m2": 7.91, "asymmetry": 0, "Vzz_axis": "along c"}, "Au3": {"isomer_shift_mm_per_s": null, "quadrupole_splitting_mm_per_s": 0.55, "Vzz_1e21_V_per_m2": 4.81, "asymmetry": 0.71, "Vzz_axis": "at right angles to c"}}}, "structure": {"cell": {"a": 4.537, "c": 10.737}, "sites": [["Sr", "2g", 0, 0.5, 0.2441], ["Au", "1a", 0, 0, 0], ["Au", "1b", 0.5, 0.5, 0], ["Au", "2g", 0, 0.5, 0.6452], ["Al", "1c", 0.5, 0.5, 0.5], ["Al", "2g", 0, 0.5, 0.883], ["Sn", "1d", 0, 0, 0.5]], "relaxed_in": "r²SCAN", "starting_structure": "a calculated one from the Alexandria database"}, "ground_state": {"method": "r²SCAN", "program": "dft", "energy_above_hull_meV_per_atom": 40, "magnetic_order": "none"}, "notes_on_the_results": {"notes": ["The parameters are for atoms at rest. Velocities are for the γ ray of 77.3 keV. The splitting has the sign of eQVzz, for the ground level's tabulated quadrupole moment Q of +547 mb (Stone, IAEA, INDC(NDS)-0833, 2021). A site's number counts its element's sites in the structure's order.", "At Au1 the isomer shift comes out as +4.75 mm/s.", "At Au2 the isomer shift comes out as +4.77 mm/s.", "At Au3 the isomer shift comes out as +4.67 mm/s.", "At Au3, a coarser mesh of k-points changes the quadrupole splitting by 0.04 mm/s.", "By Löwdin's projections in the DFT code, Au1's d orbitals hold 9.61 electrons, and dxy + dx²−y² − (dxz + dyz)/2 − dz² is −0.01, with z along the axis of Vzz; Au2's d orbitals hold 9.61 electrons, and dxy + dx²−y² − (dxz + dyz)/2 − dz² is −0.01, with z along the axis of Vzz; Au3's d orbitals hold 9.58 electrons, and dxy + dx²−y² − (dxz + dyz)/2 − dz² is +0.01, with z along the axis of Vzz. These counts move charge from anions to cations, so they compare only between sites with like neighbours, and to about 0.03 electron. A positive imbalance makes Vzz more positive, but uneven p orbitals, which aren't counted, often outweigh it.", "The isomer shift is against a source in Pt, from the density at the nucleus by a straight line that is fitted to the measured shifts of 12 sites. It misses those by nearly a fifth of their range, so the shift isn't given as a value."]}, "run_times": {"this_property": ["r²SCAN single point with electric field gradients (10 atoms, 1,800 k-points): 3.1 min on 4 vCPUs (Intel Xeon).", "r²SCAN single point with electric field gradients on a coarser k-mesh as a check (10 atoms, 784 k-points): 25 s on 4 vCPUs (AMD EPYC).", "r²SCAN single point (10 atoms, 384 k-points): 35 s on 4 vCPUs (AMD EPYC).", "Together these used 16 vCPU-minutes."]}}